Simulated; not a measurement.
{"formula": "Mn3Ni4Zn", "space_group": "R-3m", "property": "magnetic ground state among collinear orders", "method": {"name": "r²SCAN", "program": "dft", "known_error": "On metals of V to Ni other than oxides and halides in our tests, it told rightly whether a magnet has a net moment or is an antiferromagnet in 82 of 96, made strong magnets' net moments 14% too large on average, and gave moments to 13 of 22 that have no magnetic order. Its competing phases and elements may have used any of our builds. Put on one zero, their energies agreed within 0.13 meV per atom in nine of ten, but about one magnetic run in fifty ended in another state."}, "notes": ["The moments are spins alone, and a site's is that within a sphere whose radius is about 0.4 of its atom's shortest bond.", "A label such as Mn1 counts that element's sites, in the structure's order.", "Moments that are too large can reverse the polarisation's sign, as they do in iron.", "In our tests r²SCAN made most magnetic metals' net moments too large, a few by over half. A weak moment can be several times too large, and even a large one may not be real.", "r²SCAN's large moments on Mn made several metals' volumes over 5% too large in our tests."], "caution": "Some of these results are doubtful; see the notes after them.", "structure": {"cell": {"a": 4.097, "c": 20.12}, "sites": [["Mn", "3a", 0, 0, 0], ["Mn", "6c", 0, 0, 0.2485], ["Ni", "6c", 0, 0, 0.124], ["Ni", "6c", 0, 0, 0.3742], ["Zn", "3b", 0, 0, 0.5]], "relaxed_in": "r²SCAN", "starting_structure": "a calculated one from the Alexandria database"}, "values": {"magnetic_order": "ferromagnetic", "kind_of_order_is_decided_in_this_method": true, "net_moment_μB_per_formula_unit": 14.7, "magnetisation_T": 1.76, "site_moments_μB": {"Mn1": 3.72, "Mn2": 3.7, "Ni1": 0.86, "Ni2": 0.97, "Zn": -0.05}, "spin_polarisation_at_fermi_level_percent": -10, "list_of_orders": [{"order": "parallel spins", "energy_meV_per_magnetic_atom": 0}, {"order": "spins opposed in none of the Mn1–Mn2 pairs at 2.92 Å and all of the Mn2–Mn2 pairs at 4.05 Å", "energy_meV_per_magnetic_atom": 49}, {"order": "spins opposed in 1/6 of the Mn1–Mn2 pairs at 2.92 Å and 1/3 of the Mn2–Mn2 pairs at 4.05 Å", "energy_meV_per_magnetic_atom": 70}, {"order": "spins opposed in all of the Mn1–Mn2 pairs at 2.92 Å and none of the Mn2–Mn2 pairs at 4.05 Å", "energy_meV_per_magnetic_atom": 92}]}, "ground_state": {"method": "r²SCAN", "program": "dft", "energy_above_hull_meV_per_atom": 4}, "notes_on_the_results": {"notes": ["By their coarse meshes of k-points, the list's energies can be several meV off.", "The polarisation is averaged over about 0.1 eV, and is negative since it favours the minority spin.", "This is the lowest state found from 12 collinear starts. The list's distances and energies, per Mn or Ni atom, are from rougher runs with fewer k-points, on the structure relaxed from parallel spins. With the two compared states relaxed and with the full k-points, the best other state of this shape lies 48 meV per Mn or Ni atom higher. One opposed order ends in a cell of another shape, which differs from this one by a strain of up to 18%, and lies 24 meV per Mn or Ni atom above this state. That isn't a coupling of the spins. The list leaves out further states, from +77 up.", "It isn't a half-metal: the minority spin has a gap of 0.38 eV, but the Fermi level lies 0.18 eV above it."]}}